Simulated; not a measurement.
{"formula": "Cu0.35Ag0.65InTe2", "space_group": "I-42d", "property": "random alloy", "of": {"alloy": "Cu1-xAgxInTe2", "x": 0.65}, "method": {"name": "r²SCAN+rVV10 on a special quasirandom cell of 80 atoms, at 0 K and without the entropy of mixing; the gap is HSE06's without spin–orbit coupling, self-consistent on one k-point, plus what a dense mesh adds in the end members, and with degenerate band edges averaged", "program": "The DFT code, and icet 4.0 for the arrangement", "known_error": "In our tests on 14 alloys of tetrahedral semiconductors, the gap (with spin–orbit coupling, where that was calculated) was on average 0.2 eV narrower than the measured one (mostly at low temperature); outside the nitrides the bowing was on average 0.1 eV off, and usually too small; and six alloys' interaction parameters lay on average 0.03 eV from those fitted to phase diagrams, usually above."}, "notes": ["The gap with spin–orbit coupling is HSE06's, less the 0.18 eV that the coupling takes from the end members' gaps in r²SCAN+rVV10, in proportion.", "The distances are means over each shared site's 4 nearest atoms.", "The formation energy is relative to fcc Ag, fcc Cu, fcc In and trigonal Te."], "structure": {"cell": {"a": 6.364, "c": 12.686}, "sites": [[{"Cu": 0.35, "Ag": 0.65}, "4a", 0, 0, 0], ["In", "4b", 0, 0, 0.5], ["Te", "8d", 0.2351, 0.25, 0.125]], "relaxed_in": "r²SCAN+rVV10", "starting_structure": "one between the relaxed CuInTe2 and AgInTe2, both begun in the structure of CuInTe2, which is a measured one from the Crystallography Open Database"}, "values": {"band_gap_eV": 0.99, "band_gap_with_spin_orbit_eV": 0.81, "gap_type": "direct", "valence_top_at": "Γ", "conduction_bottom_at": "Γ", "bowing_at_this_x_eV": 0.05, "end_members_gaps_in_this_structure_eV": {"CuInTe2": 1.02, "AgInTe2": 0.99}, "mixing_energy_meV_per_atom": 3.6, "interaction_parameter_eV_per_shared_site": 0.064, "formation_energy_eV_per_atom": -0.324, "density_g_per_cm3": 5.98, "volume_Å3_per_atom": 32.11, "volume_above_vegards_law_percent": -0.1, "mean_nearest_neighbour_distances_Å": {"Cu–Te": 2.58, "Ag–Te": 2.77}}, "ground_state": {"method": "r²SCAN+rVV10", "program": "dft", "energy_above_hull_meV_per_atom": 4}, "notes_on_the_results": {"notes": ["The structure is the supercell's average, in CuInTe2's symmetry, and the atoms lie up to 0.20 Å from its sites. A learned potential took the relaxation's first steps, and DFT finished it."]}, "run_times": {"this_property": ["r²SCAN+rVV10 single point, 4 runs (8 atoms): from 10 s (75 k-points) to 15 s (6×6×6 k-mesh) on 4 vCPUs (AMD EPYC), summing to 52 s.", "r²SCAN+rVV10 relaxation (8 atoms, 75 k-points, 5 steps): 15 s on 4 vCPUs (AMD EPYC).", "r²SCAN+rVV10 single point with band energies, 2 runs (8 atoms, 5×5×5 k-mesh): 13 s (bands at 3 k-points) and 25 s (bands at 61 k-points) on 4 vCPUs (AMD EPYC).", "r²SCAN+rVV10+SOC single point with band energies, 2 runs (8 atoms, 75 k-points): 14 s (bands at 9 k-points) and 21 s (with a search for the band edges over many further k-points) on 16 vCPUs.", "The learned potential PET-MAD, first guess at the structure, which DFT may not use (8 atoms): 9 s on 4 vCPUs (AMD EPYC).", "r²SCAN+rVV10 single point, 7 runs (8 atoms): from 13 s (147 k-points) to 21 s (80 k-points) on 4 vCPUs (Intel Xeon), summing to 1.9 min.", "r²SCAN+rVV10 relaxation, 2 runs (8 atoms): 12 s (36 k-points, 4 steps) and 17 s (75 k-points, 6 steps) on 4 vCPUs (Intel Xeon).", "r²SCAN+rVV10 relaxation (80 atoms, 2×2×2 k-mesh, 5 steps): 82 s on 16 vCPUs (AMD EPYC).", "r²SCAN+rVV10 single point with band energies, 2 runs: 5 s (8 atoms, 5×5×5 k-mesh, bands at 61 k-points) and 15 s (80 atoms, 1 k-point, bands at 1 k-point) on 16 vCPUs (AMD EPYC).", "r²SCAN+rVV10 single point with band energies, 3 runs (8 atoms): from 8 s (10 k-points, bands at 2 k-points) to 11 s (5×5×5 k-mesh, bands at 3 k-points) on 4 vCPUs (Intel Xeon), summing to 28 s.", "The learned potential PET-MAD, relaxations of the shaken end members, with the choice of their supercell (80 atoms): 46 s on 4 vCPUs (AMD EPYC).", "HSE06 single point with band energies, 4 runs (8 atoms, bands at 2 k-points): from 11 s (10 k-points) to 38 s (75 k-points) on 16 vCPUs, summing to 79 s.", "icet and the learned potential PET-MAD, search for a special quasirandom structure, and its relaxation to start DFT from (80 atoms): 52 s on 4 vCPUs (AMD EPYC).", "r²SCAN+rVV10+SOC single point with band energies, 2 runs (8 atoms, 10 k-points, bands at 2 k-points): 23 to 25 s each on 4 vCPUs (Intel Xeon).", "HSE06 single point with unfolded bands (80 atoms, 1 k-point, bands at 1 k-point): 51 min on 32 vCPUs (Intel Xeon).", "Together these used 29 vCPU-hours.", "Of these, the runs added for a random alloy's supercell (methods run: r²SCAN+rVV10, a learned potential, HSE06, r²SCAN+rVV10+SOC) used 29 vCPU-hours.", "A calculation may also rest on runs that weren't added for it.", "Its runs, timed or not, include those on its pure end members."]}}